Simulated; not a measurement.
{"formula": "B4C", "space_group": "R-3m", "property": "relaxed structure and ground state", "method": {"name": "PBEsol", "program": "VASP 6.6.1", "in_general": "The crystal is relaxed with density functional theory in VASP, a plane-wave PAW code, using PBEsol, a GGA functional, with spin. DFT starts from a learned potential's guess (PET-MAD or PET-OMat) where that lies near the starting structure, and from the starting structure too where the guess goes far. A few collinear magnetic orders are tried wherever a moment survives, and the relaxation keeps the starting symmetry unless such an order lowers it. All this is at 0 K, for perfectly ordered crystals, without zero-point energy, spin–orbit coupling, a Hubbard U or long-range dispersion forces. VASP gives the energies, forces and stresses, and our own optimiser moves the atoms and the cell, with the stress corrected for the finite cutoff.", "caveats": ["This is the ideal B₁₂(CCC) structure that was first published. Real boron carbide has mostly B₁₁C icosahedra and C–B–C chains, and a model of that is calculated apart."]}, "values": {"volume_Å3_per_atom": 7.32, "density_g_per_cm3": 2.51, "formation_energy_eV_per_atom": -0.029, "band_gap_eV": 1.46, "least_direct_gap_eV": 1.48, "magnetic_order": "none"}, "structure": {"cell": {"a": 5.617, "c": 12.06}, "sites": [["B", "18h", 0.1079, 0.8921, 0.3861], ["B", "18h", 0.1656, 0.8344, 0.1405], ["C", "3a", 0, 0, 0], ["C", "6c", 0, 0, 0.1105]], "relaxed_in": "PBEsol", "starting_structure": "a calculated one from the Materials Project", "before_relaxation": {"space_group": "R-3m", "cell": {"a": 5.634, "c": 12.077}, "sites": [["B", "18h", 0.108, 0.892, 0.3861], ["B", "18h", 0.1659, 0.8341, 0.1405], ["C", "3a", 0, 0, 0], ["C", "6c", 0, 0, 0.1099]]}}, "notes_on_the_results": {"notes": ["Relaxed B₄C: space group R-3m, 15 atoms in the primitive cell, 7.32 Å³ per atom, 2.51 g/cm³", "Neighbours: B1 has 6 B at 1.71 to 1.82 Å. B2 has 1 C at 1.65 Å and 5 B (2 at 1.75, 2 at 1.78 and 1 at 1.79 Å). C1 has 2 C at 1.33 Å (180° apart). C2 has 1 C at 1.33 Å and 3 B at 1.65 Å.", "Formation energy: −0.029 eV per atom, from α-rhombohedral B (space group R-3m) and graphite (space group P6_3/mmc).", "Magnetism: no moments survive from a start with parallel spins.", "Band gap (PBEsol): 1.46 eV, indirect, from a point near k = (0.34, 0, 0.31) to a point near k = (0.54, 0, 0.24). At their nearest, the two edges' k-points lie 0.25 Å⁻¹ apart. The least direct gap is 1.48 eV, at the zone-boundary point k = (0.5, 0, 0.5). Here k is in the reciprocal axes of the conventional cell."]}, "run_times": {"this_calculation": ["The learned potential PET-MAD, first guess at the structure, which DFT may not use (15 atoms): 11 s on 4 vCPUs (AMD EPYC).", "VASP, PBEsol single point, 2 runs (15 atoms): 12 s (50 k-points, spin-polarised, light settings) and 17 s (243 k-points) on 32 vCPUs.", "The learned potential PET-OMat, finite-difference Hessian to precondition DFT's relaxation (15 atoms): 10 s on 4 vCPUs (AMD EPYC).", "VASP, PBEsol relaxation (15 atoms, 50 k-points, 3 steps): 25 s on 32 vCPUs (AMD EPYC).", "VASP, PBEsol single point with band energies (15 atoms, 80 k-points, bands at 99 k-points): 26 s on 32 vCPUs (AMD EPYC).", "Together these used 44 vCPU-minutes."]}}